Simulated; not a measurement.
{"formula": "YbCdP2O7", "space_group": "P-1", "property": "plasma frequency and Fermi velocity", "method": {"name": "r²SCAN", "program": "The DFT code and BoltzTraP2 26.3.1", "known_error": "In our tests on 28 metals, its plasma frequencies missed the measured ones by 13% in the median and were mostly too high, most of all in the magnets Fe and FeSn, at 1.7 and 2.6 times the measured."}, "notes": ["BoltzTraP2 interpolated the bands from 1080 irreducible k-points. The sums over the Fermi surface are at 300 K, without spin–orbit coupling. The plasma frequency is Drude's, unscreened. All electrons are taken to have one mean free path λ, which isn't calculated. Correlations that make electrons heavier are left out.", "These are the figures of the magnetic order that is given, and can change much with that order.", "The remaining notes are on the crystal's structure and ground state.", "r²SCAN binds trivalent Yb too weakly, by about 0.6 eV for each Yb atom beyond its usual error, and divalent YbCl₂ by 0.4, in our tests against measurement.", "r²SCAN can give a metal moments that are too large, or that the real one lacks, and can choose the wrong order."], "caution": "Some of these results are doubtful; see the notes after them.", "structure": {"cell": {"a": 6.691, "b": 6.689, "c": 6.578, "alpha": 66.19, "beta": 88.37, "gamma": 84.83}, "sites": [["Yb", "2i", 0.1177, 0.2466, 0.3013], ["Cd", "2i", 0.3558, 0.3876, 0.7383], ["P", "2i", 0.1426, 0.7427, 0.2201], ["P", "2i", 0.3681, 0.8683, 0.8028], ["O", "2i", 0.0192, 0.356, 0.8623], ["O", "2i", 0.0639, 0.8826, 0.3411], ["O", "2i", 0.2446, 0.7149, 0.752], ["O", "2i", 0.2586, 0.904, 0.0117], ["O", "2i", 0.298, 0.5515, 0.3528], ["O", "2i", 0.3619, 0.1004, 0.6247], ["O", "2i", 0.4214, 0.2355, 0.1133]], "relaxed_in": "r²SCAN", "starting_structure": "a guess, made by putting other elements into another crystal's structure, and relaxing or resizing it with learned potentials"}, "values": {"plasma_frequency_eV": 1.11, "rms_fermi_velocity_1e5_m_per_s": 1.19, "resistivity_times_mean_free_path_1e-16_ohm_m2": 130, "lowest_plasma_frequency_eV": 1.0, "highest_plasma_frequency_eV": 1.17, "resistivity_times_mean_free_path_along_best_axis_1e-16_ohm_m2": 118, "resistivity_times_mean_free_path_along_worst_axis_1e-16_ohm_m2": 152, "spin_polarisation_of_current_percent": 36}, "ground_state": {"method": "r²SCAN", "program": "dft", "energy_above_hull_meV_per_atom": 56, "magnetic_order": "ferromagnetic", "kind_of_order_is_decided_in_this_method": false}, "notes_on_the_results": {"notes": ["The plasma frequency is 1.17 eV at 24° from [11−1], 1.15 at 19° from [1−11] and 1.00 at 21° from [1−1−1], with a root mean square of 1.11.", "The resistivity times λ is 118 × 10⁻¹⁶ Ω m² at 18° from a, 123 at 22° from [01−1] and 152 at 19° from [011], with a harmonic mean of 130.", "The mean plasma frequency is 0.91 eV for the majority spin and 0.63 eV for the minority spin, which add in squares. In these sums the two spins have 0.02 and 0.39 states per eV and atom, with root-mean-square velocities of 4.45 and 0.69 × 10⁵ m/s. With one relaxation time, the current's spin polarisation is 36%, in favour of the majority spin.", "r²SCAN puts ytterbium's filled 4f states too high, so the real crystal may be a semiconductor, with no Fermi surface.", "The remaining notes are on the crystal's structure and ground state.", "The magnetic order is undecided, since no order with opposed spins was tried.", "r²SCAN puts ytterbium's filled 4f states too high, which often closes a gap, and then makes its magnetic order unreliable. In that functional the crystal's electrons nearly fill whole bands, so the real one may well be a semiconductor.", "Spin–orbit coupling takes the ground state's density of states at the Fermi level from 0.32 to 0.86 per eV per atom. So large a change may come from a sharp peak, and is then unreliable.", "Its moment on Yb probably comes from its 4f states lying too high, since divalent Yb has none."]}, "run_times": {"this_property": ["r²SCAN single point with band energies, 5 runs (22 atoms, 384 k-points, spin-polarised): from 2.4 min (bands at 406 k-points) to 4.2 min (bands at 172 k-points) on 16 vCPUs (Intel Xeon), summing to 17 min.", "BoltzTraP2, band interpolation and Boltzmann transport, 3 runs (22 atoms, 28 bands): from 7 s (172 irreducible k-points) to 10 s (1,080 irreducible k-points) on 4 vCPUs (Intel Xeon), summing to 24 s.", "Together these used 4.5 vCPU-hours."]}}